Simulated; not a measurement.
{"formula": "Sc6NbAl3", "space_group": "P2_1/m", "property": "orbital make-up of the electronic states", "method": {"name": "r²SCAN, with Löwdin's projections of the states", "program": "our DFT code", "known_error": "In our tests on 61 crystals, our DFT code and VASP agreed within 0.05 eV on a centre and 1 point on a share nine times in ten, but another choice of orbitals often changes a share by 10 to 60% of itself, and typically moves a centre by 0.1 eV, or by 0.3 for an early metal's d and 0.7 for a metal's p."}, "notes": ["Our DFT code projects the states on free atoms' orbitals, made orthogonal by Löwdin's method, and our own script averages over energy, so counts and shares are approximate.", "A shell's centre is the mean energy of the middle 80% of its filled states, over all its element's atoms, and its marks are the means around their 10% and 90% points. Its count includes its share of the bonds, so a formally empty shell has one too.", "Energies are from the Fermi level, and states are counted down to −17 eV. A shell may have gaps between its marks, so its centre is a mean and needn't be a level. Weight in a distant band can pull a mark far out, and the centre too.", "Densities of states are of both spins, and are converged to about 5%, except beside narrow peaks and in dips. Those at the Fermi level are averaged over about 0.1 eV, so beside a steep edge they take in its tail.", "The rest of the states lies in shells that aren't named, such as most elements' outer s, or in no orbital, as between the atoms. Most metals' empty p shells aren't projected on, so their neighbours' counts and shares take in part of that weight.", "The d shell of Sc is wide enough to take in part of the neighbours' states, so its weight in the filled states and at the Fermi level can be too high."], "caution": "The crystal's structure or ground state is in some doubt; see the notes after the results.", "structure": {"cell": {"a": 8.449, "b": 4.847, "c": 10.817, "beta": 110.9}, "sites": [["Sc", "2e", 0.0391, 0.25, 0.4199], ["Sc", "2e", 0.2447, 0.25, 0.0178], ["Sc", "2e", 0.3593, 0.25, 0.3404], ["Sc", "2e", 0.4043, 0.25, 0.63], ["Sc", "2e", 0.6563, 0.25, 0.2121], ["Sc", "2e", 0.8402, 0.25, 0.8293], ["Nb", "2e", 0.5309, 0.25, 0.9294], ["Al", "2e", 0.1264, 0.25, 0.7274], ["Al", "2e", 0.7305, 0.25, 0.5287], ["Al", "2e", 0.9508, 0.25, 0.1235]], "relaxed_in": "r²SCAN", "starting_structure": "a calculated one from the Alexandria database"}, "values": {"filled_shells": {"Sc 3d": {"electrons_per_atom": 1.9, "centre_eV": -1.28, "lower_mark_eV": -3.5, "upper_mark_eV": -0.2}, "Nb 4d": {"electrons_per_atom": 4.4, "centre_eV": -1.41, "lower_mark_eV": -2.6, "upper_mark_eV": -0.4}, "Al 3p": {"electrons_per_atom": 2.6, "centre_eV": -2.14, "lower_mark_eV": -4.7, "upper_mark_eV": -0.6}}, "states_at_the_fermi_level_per_eV_per_atom": 0.82, "mean_states_per_eV_per_atom_in_ranges_from_the_fermi_level": {"−1.5 to 0 eV": 0.92, "−0.3 to 0 eV": 0.78, "0 to 0.3 eV": 0.93, "0 to 1.5 eV": 0.91}, "shares_at_the_fermi_level_percent": {"Sc 3d": 68, "Nb 4d": 12, "Al 3p": 10, "the rest": 10}, "states_at_the_fermi_level_per_eV_per_atom_of_its_element": {"Sc 3d": 0.94, "Nb 4d": 0.97, "Al 3p": 0.27}}, "ground_state": {"method": "r²SCAN", "program": "our DFT code", "energy_above_hull_meV_per_atom": 87, "magnetic_order": "ferrimagnetic", "kind_of_order_is_decided_in_this_method": false}, "notes_on_the_results": {"notes": ["Within 1.5 eV of the Fermi level the density of states, per eV and atom and averaged over about 0.1 eV, is highest (1.12) at the upper end of that range. Within 1.5 eV of the Fermi level it is lowest (0.74) at +0.90 eV.", "The remaining notes are on the crystal's structure and ground state.", "The magnetic order is undecided, since the lowest states are too close to rank with confidence. DFT often gives a metal weak moments that the real one lacks, so this one's may not be real."]}, "run_times": {"this_property": ["Our DFT code, r²SCAN single point with density of states (20 atoms, 160 k-points, 882-point k-mesh for the density of states, spin-polarised): 6.8 min on 16 vCPUs (AMD EPYC)."]}}